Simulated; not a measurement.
{"formula": "Cu4CoBr6F", "space_group": "Cm", "property": "Bader charges", "method": {"name": "r²SCAN+U (U = 2.3 eV on Co), with Bader's analysis of the density", "program": "our DFT code", "known_error": "In our tests on over 100 crystals, our DFT code's and VASP's mean charges of an element differed by 0.01 e in the median, and by about 0.3 e at most, in perchlorates, where our DFT code's match a calculation with all the electrons."}, "notes": ["A Bader charge is not an oxidation state: in a salt it's usually smaller, and in an alloy it also counts how the atoms share the space.", "Our own script averages the atoms' charges, and gives any maximum of the density on a bond between two like atoms of a non-metal or metalloid to those atoms.", "Electrons between the atoms, as in an electride, count as an atom's unless the density has a maximum there.", "The remaining notes are on the crystal's structure and ground state.", "r²SCAN binds monovalent Cu in halides too weakly against divalent Cu and the metal, by 0.3 to 0.5 eV for each Cu atom in our tests against measurement. So it makes the real CuCl, CuBr and CuI unstable, and halides with less Cu too stable.", "r²SCAN+U can choose the wrong magnetic order, or give one to a crystal that really has none.", "With a U, an order of the d orbitals can distort a crystal far more than it really does."], "caution": "The crystal's structure or ground state is in some doubt; see the notes after the results.", "values": {"mean_charges_e": {"Cu": 0.7, "Co": 1.12, "Br": -0.52, "F": -0.78}, "mean_basin_volumes_Å3": {"Cu": 14.7, "Co": 11.6, "Br": 32.1, "F": 13.0}}, "structure": {"cell": {"a": 12.549, "b": 7.612, "c": 7.418, "beta": 125.16}, "sites": [["Cu", "2a", 0, 0, 0], ["Cu", "2a", 0.0461, 0, 0.5927], ["Cu", "4b", 0.2597, 0.2381, 0.0878], ["Co", "2a", 0.3968, 0, 0.7001], ["Br", "2a", 0.1475, 0, 0.398], ["Br", "2a", 0.6361, 0, 0.0381], ["Br", "4b", 0.3525, 0.2554, 0.8798], ["Br", "4b", 0.4303, 0.2276, 0.4786], ["F", "2a", 0.1464, 0, 0.9458]], "relaxed_in": "r²SCAN+U (U = 2.3 eV on Co)", "starting_structure": "a calculated one, made by putting other elements into a structure from the Materials Project or the Crystallography Open Database and relaxing it with the learned potential PET-OMat"}, "ground_state": {"method": "r²SCAN+U", "program": "our DFT code", "energy_above_hull_meV_per_atom": 148, "magnetic_order": "ferromagnetic"}, "notes_on_the_results": {"notes": ["The basins leave out 5% of the cell, where the density is under 0.001 electrons per bohr³.", "The remaining notes are on the crystal's structure and ground state.", "The crystal's relaxation moved far from the starting structure.", "The crystal's relaxation began in space group F-43m with 12 atoms in the primitive cell, and didn't keep that symmetry.", "The ground state's Fermi level lies about 0.1 eV below a gap of about 1.3 eV, with 1 hole between them for every 12 atoms.", "The crystal comes out as a metal with its U, which suits insulators: a U favours moments, and an order of charges or orbitals that would open a gap can be missed."]}, "run_times": {"this_property": ["Our DFT code, r²SCAN+U single point with Bader charges (12 atoms, 336 k-points, spin-polarised): 3.2 min on 16 vCPUs (Intel Xeon)."]}}